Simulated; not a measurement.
{"material": "amorphous SiO₂/largely crystalline HfO₂ with an oxide layer of Yb", "family": "dipole layers between amorphous silica and largely crystalline hafnia", "design": {"dopant": "Yb", "codopant": null, "share": 50}, "added_cations_1e14_per_cm2": {"Yb": 7.26}, "method": "Learned potentials made this structure. NEP89 quenched the two films, and PET-MAD relaxed them, and then, with every mass set to 25 u, melted the middle of the stack at 5000 K, held it at 3200 K for 4.5 ps, cooled it to 1400 K in 9 ps and then to 100 K, and relaxed it. r²SCAN in VASP at 420 eV (PAW, Γ point, dipole correction) then relaxed it for up to 12 steps, towards 0.12 eV/Å. Atoms tagged 0 stayed where the potentials put them, and those tagged 2 moved as one body. A threshold shift is the vacuum step of a blank, which is the same stack with a layer of HfO₂, less this stack's. The learned potential is poor for open 4f shells, so it melted Lu in place of Yb, and only the DFT relaxation tells the two apart. There Yb is trivalent, with its 4f electrons held in the core, so their levels are left out of the gap. Our DFT code has no PAW file of Eu, Gd or Yb with 4f in the core, so VASP calculated these cells. The undoped ones are our DFT code's.", "check_against_measurements": "This method missed its check: for six elements, differences between mean shifts were 0.32 V off, where 0.25 was allowed and predicting no change gives 0.44. That supports a large change's direction, and not its size. The other quantities are unchecked. No measured shift was compared for Yb.", "limits": "There is no silicon channel, gate metal or fixed charge, and the layer was put at the interface by hand. The potentials have no explicit long-range electrostatics. PET-MAD's energies favour large dipoles more than r²SCAN's do, so it probably exaggerates differences between layers. The slab's free faces can set its gap. The melt's height is fixed by an assumed volume for each oxide, which the added thickness mostly repeats.", "note": "This is one small glass. Its step scatters from glass to glass by 0.6 to 1.2 V, depending on the layer, so only the mean of many is a prediction. A state's shares are of its weight inside VASP's PAW spheres, and another division would give other shares.", "zero_of_the_shifts": "The blank only adds HfO₂ to HfO₂, which should shift nothing, yet its vacuum step lies 0.26 ± 0.05 V from that of the stack with no layer, for an unknown cause. So the zero of these shifts is unsure by about that much, and those from the blank were mostly more negative than the measured ones.", "threshold_shift_of_all_cells_V": {"mean": -0.272, "standard_error": 0.088, "cells": 127, "mean_from_the_stack_with_no_layer": -0.004}, "r2SCAN": {"vacuum_step_hafnia_less_silica_eV": -1.689, "slab_gap_eV": 4.045, "highest_filled_state_shares": {"O": 0.95, "Si": 0.01, "Hf": 0.0, "Yb": 0.04}, "lowest_empty_state_shares": {"O": 0.13, "Si": 0.0, "Hf": 0.87, "Yb": 0.0}, "threshold_shift_V": 0.145, "largest_force_left_eV_per_angstrom": 0.282, "dopants": {"Yb": {"effective_coordination_number": 6.1, "oxygen_bond_angstrom": 2.254, "share_of_its_oxygens_on_Si": 0.49, "share_of_its_oxygens_on_Hf": 0.72}}, "Si_O_Si_bridges": 39, "oxygens_on_one_Si": 18, "O_O_bonds": 0}, "structure_from_the_learned_potentials": {"cell_angstrom": [10.5, 10.5, 29.0], "elements": "O Si Si Si O O O Si O O O O O O O Si O O Si Si O O Si O O Si O O Si O Si O Si O Si O O O Si O O O O O Si Si O O O Si O O O O Si O O Si O O O O O Si O Si O Si Si Si O O O O O Hf O Hf O O Hf Hf Hf Hf Hf O O O Hf O O O O Hf O Hf O O O O O O O O O O O O O Hf O Hf Hf O Hf Hf O O O O Hf Hf O O O Hf O O Hf O Hf Hf Hf O O O Hf O O O O Hf O O O Yb O O O Yb O O Yb Yb O O O O O Yb Yb Yb O Yb", "tags": "11101010011010101100010010001110100001111110111101101010100001010011101011112111111121212122222122121222122212212221111121112221112222112212212111111111111111111111", "positions_angstrom": [[2.29, 6.01, 12.162], [7.541, 9.241, 10.28], [2.655, 7.638, 12.349], [6.634, 8.382, 7.422], [5.004, 8.925, 16.34], [3.826, 2.789, 8.737], [9.478, 2.151, 9.761], [9.465, 2.589, 8.19], [0.504, 2.255, 7.726], [8.26, 3.545, 14.348], [0.521, 6.704, 10.577], [0.215, 10.23, 7.683], [5.794, 7.41, 13.518], [9.564, 5.928, 6.002], [6.549, 8.847, 11.484], [0.152, 10.073, 6.048], [8.758, 2.15, 12.308], [6.87, 3.752, 11.362], [8.408, 1.641, 5.753], [4.251, 2.934, 7.197], [5.741, 6.997, 7.424], [4.089, 7.904, 11.657], [5.97, 5.375, 7.345], [7.142, 5.053, 6.281], [6.198, 6.327, 11.094], [5.689, 0.572, 6.015], [8.088, 7.968, 6.879], [10.138, 7.206, 8.313], [1.35, 10.332, 11.366], [8.923, 8.414, 10.265], [6.131, 4.849, 10.403], [8.391, 1.663, 7.388], [3.322, 3.704, 9.979], [6.766, 9.087, 8.864], [2.854, 0.858, 6.061], [1.548, 0.157, 5.388], [4.211, 0.313, 5.345], [2.669, 7.604, 13.967], [9.592, 6.949, 9.854], [7.916, 1.684, 16.244], [4.537, 4.585, 10.507], [7.869, 0.324, 10.693], [1.479, 0.475, 9.875], [4.683, 4.481, 6.898], [6.9, 6.938, 14.592], [5.649, 7.584, 11.919], [3.029, 8.083, 17.906], [0.261, 4.265, 11.756], [3.076, 2.492, 6.136], [3.71, 1.509, 11.864], [8.662, 5.764, 10.382], [6.43, 4.784, 8.78], [7.789, 8.123, 15.293], [9.149, 4.119, 7.793], [3.667, 4.066, 16.327], [2.651, 0.53, 7.671], [2.408, 0.592, 12.416], [9.586, 7.378, 6.779], [9.504, 0.503, 5.354], [8.792, 3.213, 5.354], [6.974, 1.133, 5.164], [2.884, 2.686, 11.148], [6.045, 9.573, 6.509], [3.914, 10.071, 16.656], [5.433, 1.809, 7.052], [8.686, 4.574, 6.299], [10.322, 0.245, 11.713], [9.199, 1.227, 11.059], [1.209, 5.328, 11.064], [1.196, 0.878, 8.305], [4.941, 0.903, 11.074], [10.424, 8.464, 5.882], [8.353, 2.619, 20.21], [1.471, 2.676, 20.236], [7.372, 0.504, 14.0], [9.666, 6.849, 15.34], [10.15, 1.354, 22.021], [2.99, 4.012, 19.653], [1.497, 7.892, 20.132], [8.684, 5.068, 19.656], [8.898, 1.697, 14.496], [10.212, 3.599, 19.675], [8.348, 1.372, 18.338], [6.765, 9.285, 19.635], [6.65, 5.133, 23.409], [2.646, 3.675, 15.085], [4.901, 9.085, 23.774], [8.412, 10.488, 19.866], [4.901, 7.717, 22.303], [6.934, 8.135, 17.984], [3.145, 3.882, 21.823], [6.649, 6.6, 22.015], [10.153, 3.882, 21.826], [10.149, 5.131, 23.412], [3.147, 1.353, 22.018], [6.84, 4.089, 19.766], [4.897, 3.835, 23.774], [1.402, 9.081, 23.775], [8.261, 7.87, 20.177], [10.148, 6.601, 22.019], [4.553, 0.937, 15.96], [1.402, 3.834, 23.786], [1.399, 1.024, 23.836], [8.399, 1.028, 23.835], [3.539, 5.677, 16.281], [8.396, 6.279, 23.833], [6.656, 3.88, 21.826], [4.9, 1.026, 23.828], [6.372, 5.63, 18.61], [4.9, 2.467, 22.302], [6.657, 9.13, 21.82], [0.459, 10.151, 16.53], [1.399, 7.716, 22.3], [1.398, 6.278, 23.833], [8.4, 7.718, 22.301], [1.583, 6.677, 18.267], [8.142, 6.168, 13.86], [8.729, 5.648, 16.719], [9.096, 10.185, 17.332], [1.194, 10.031, 18.531], [10.15, 10.378, 23.406], [2.977, 9.232, 19.538], [1.046, 6.294, 16.33], [10.142, 7.457, 18.251], [3.151, 6.602, 22.019], [6.652, 10.381, 23.405], [10.152, 9.13, 21.819], [6.964, 2.999, 18.114], [8.274, 6.634, 18.444], [1.091, 4.96, 19.162], [1.399, 2.469, 22.31], [8.402, 2.471, 22.308], [3.149, 10.378, 23.405], [8.405, 3.836, 23.784], [6.185, 6.057, 15.744], [10.499, 8.642, 15.448], [3.148, 5.13, 23.41], [6.653, 1.352, 22.015], [3.188, 3.287, 17.716], [4.901, 6.278, 23.836], [8.403, 9.084, 23.776], [2.052, 5.829, 14.653], [3.149, 9.13, 21.818], [4.872, 8.462, 20.009], [5.167, 3.508, 16.202], [7.015, 9.965, 16.085], [0.206, 5.805, 14.016], [2.469, 10.159, 15.908], [0.329, 1.166, 15.12], [2.741, 1.484, 14.661], [4.89, 3.038, 19.97], [1.679, 8.783, 11.683], [5.049, 1.96, 17.859], [8.776, 4.643, 12.309], [3.472, 5.795, 19.014], [6.463, 0.301, 18.204], [3.823, 0.094, 18.244], [2.047, 4.68, 9.804], [10.006, 2.442, 18.124], [10.08, 9.156, 19.614], [7.24, 4.114, 16.136], [6.464, 1.652, 12.334], [4.377, 1.948, 13.294], [4.95, 6.954, 17.516]]}, "structure_after_r2SCAN": {"cell_angstrom": [10.5, 10.5, 29.0], "elements": "O Si Si Si O O O Si O O O O O O O Si O O Si Si O O Si O O Si O O Si O Si O Si O Si O O O Si O O O O O Si Si O O O Si O O O O Si O O Si O O O O O Si O Si O Si Si Si O O O O O Hf O Hf O O Hf Hf Hf Hf Hf O O O Hf O O O O Hf O Hf O O O O O O O O O O O O O Hf O Hf Hf O Hf Hf O O O O Hf Hf O O O Hf O O Hf O Hf Hf Hf O O O Hf O O O O Hf O O O Yb O O O Yb O O Yb Yb O O O O O Yb Yb Yb O Yb", "tags": "11101010011010101100010010001110100001111110111101101010100001010011101011112111111121212122222122121222122212212221111121112221112222112212212111111111111111111111", "positions_angstrom": [[2.296, 6.168, 12.109], [7.554, 9.356, 10.249], [2.6, 7.831, 12.2], [6.634, 8.382, 7.422], [4.809, 9.405, 16.12], [3.826, 2.789, 8.737], [9.467, 2.248, 9.768], [9.465, 2.589, 8.19], [0.504, 2.255, 7.726], [8.29, 3.884, 14.237], [0.522, 6.803, 10.555], [0.215, 10.23, 7.683], [5.544, 7.557, 13.324], [9.564, 5.928, 6.002], [6.548, 8.959, 11.438], [0.152, 10.073, 6.048], [8.676, 2.318, 12.265], [6.884, 3.979, 11.402], [8.408, 1.641, 5.753], [4.251, 2.934, 7.197], [5.741, 6.997, 7.424], [3.978, 8.128, 11.411], [5.97, 5.375, 7.345], [7.142, 5.053, 6.281], [6.023, 6.503, 10.867], [5.689, 0.572, 6.015], [8.088, 7.968, 6.879], [10.138, 7.206, 8.313], [1.266, 10.455, 11.357], [8.98, 8.593, 10.233], [6.084, 4.954, 10.379], [8.391, 1.663, 7.388], [3.282, 3.747, 9.93], [6.766, 9.087, 8.864], [2.854, 0.858, 6.061], [1.548, 0.157, 5.388], [4.211, 0.313, 5.345], [2.586, 7.883, 13.813], [9.597, 7.1, 9.853], [7.631, 2.104, 16.049], [4.53, 4.518, 10.549], [7.838, 0.448, 10.643], [1.427, 0.562, 9.872], [4.683, 4.481, 6.898], [6.675, 7.281, 14.43], [5.521, 7.756, 11.725], [2.804, 8.588, 17.629], [0.302, 4.382, 11.743], [3.076, 2.492, 6.136], [3.626, 1.605, 11.761], [8.614, 5.977, 10.412], [6.43, 4.784, 8.78], [7.577, 8.516, 15.01], [9.149, 4.119, 7.793], [3.498, 4.518, 16.06], [2.651, 0.53, 7.671], [2.361, 0.685, 12.383], [9.586, 7.378, 6.779], [9.504, 0.503, 5.354], [8.792, 3.213, 5.354], [6.974, 1.133, 5.164], [2.72, 2.721, 11.036], [6.045, 9.573, 6.509], [3.7, 10.53, 16.436], [5.433, 1.809, 7.052], [8.686, 4.574, 6.299], [10.266, 0.404, 11.744], [9.145, 1.355, 11.063], [1.233, 5.436, 11.012], [1.196, 0.878, 8.305], [4.877, 1.012, 10.998], [10.424, 8.464, 5.882], [8.136, 3.17, 19.931], [1.234, 3.235, 19.958], [7.214, 0.814, 13.892], [9.463, 7.275, 15.09], [9.925, 1.944, 21.721], [2.767, 4.534, 19.361], [1.267, 8.415, 19.849], [8.47, 5.607, 19.381], [8.756, 2.016, 14.395], [9.987, 4.157, 19.383], [8.14, 1.904, 18.088], [6.561, 9.817, 19.368], [6.425, 5.723, 23.109], [2.466, 4.092, 14.833], [4.676, 9.675, 23.474], [8.198, 11.027, 19.607], [4.676, 8.307, 22.004], [6.768, 8.691, 17.702], [2.921, 4.472, 21.524], [6.425, 7.191, 21.715], [9.928, 4.472, 21.527], [9.924, 5.721, 23.112], [2.923, 1.943, 21.718], [6.627, 4.633, 19.49], [4.672, 4.426, 23.474], [1.178, 9.672, 23.475], [8.057, 8.417, 19.896], [9.924, 7.191, 21.719], [4.286, 1.421, 15.753], [1.177, 4.425, 23.486], [1.174, 1.614, 23.536], [8.175, 1.618, 23.535], [3.319, 6.122, 16.041], [8.171, 6.87, 23.533], [6.432, 4.47, 21.526], [4.676, 1.616, 23.528], [6.153, 6.224, 18.451], [4.675, 3.057, 22.003], [6.432, 9.72, 21.52], [0.288, 10.534, 16.286], [1.174, 8.306, 22.001], [1.174, 6.868, 23.533], [8.176, 8.308, 22.001], [1.35, 7.186, 17.973], [7.889, 6.401, 13.784], [8.536, 6.118, 16.514], [8.945, 10.698, 17.104], [1.016, 10.531, 18.272], [9.925, 10.968, 23.107], [2.754, 9.728, 19.265], [0.796, 6.724, 16.073], [9.929, 8.002, 17.955], [2.927, 7.192, 21.719], [6.427, 10.972, 23.105], [9.927, 9.721, 21.52], [6.757, 3.55, 17.843], [8.064, 7.16, 18.184], [0.879, 5.472, 18.837], [1.174, 3.059, 22.01], [8.177, 3.061, 22.008], [2.924, 10.968, 23.105], [8.18, 4.426, 23.485], [5.983, 6.503, 15.659], [10.264, 9.079, 15.161], [2.924, 5.72, 23.11], [6.428, 1.942, 21.716], [3.017, 3.772, 17.462], [4.677, 6.868, 23.536], [8.178, 9.675, 23.477], [1.826, 6.166, 14.435], [2.924, 9.72, 21.518], [4.669, 8.974, 19.729], [4.996, 3.965, 15.912], [6.846, 10.335, 15.924], [-0.025, 6.244, 13.726], [2.268, 10.562, 15.667], [0.181, 1.571, 14.95], [2.546, 1.897, 14.452], [4.678, 3.573, 19.7], [1.54, 8.899, 11.578], [4.864, 2.457, 17.595], [8.818, 4.916, 12.298], [3.24, 6.315, 18.747], [6.254, 0.822, 17.988], [3.625, 0.584, 18.012], [2.081, 4.818, 9.741], [9.746, 3.025, 17.829], [9.862, 9.705, 19.321], [7.092, 4.569, 15.868], [6.362, 1.884, 12.217], [4.264, 2.212, 13.132], [4.727, 7.423, 17.273]]}, "run_times": ["melt and quench of 2 cells with the learned potential PET-MAD, 64 runs (164 atoms): 2,050 to 5,884 s each on 4 vCPUs (AMD EPYC, Intel Xeon).", "r²SCAN relaxation in VASP, 128 runs (164 atoms): 921 to 14,231 s each on 16 vCPUs (AMD EPYC, Intel Xeon).", "HSE06 single point in VASP, 4 runs (164 atoms): 1,206 to 1,840 s each on 16 vCPUs (AMD EPYC)."]}